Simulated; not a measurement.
{"title": "A matched pair for the selective deposition of Mo: MoCl₅, with SiMe₃(NMe₂) as the inhibitor, on Mo(110) and on Ta₂O₅", "precursor": "MoCl₅ [molybdenum pentachloride]", "inhibitor": "SiMe₃(NMe₂) [(dimethylamino)trimethylsilane]", "co-reactant": "H₂ [hydrogen]", "series": ["Selective deposition: MoCl₅ [molybdenum pentachloride], after each inhibitor, on two surfaces. The first is bare Mo(110), and the second is amorphous Ta₂O₅ with 4.7 OH per nm²", "Selective deposition: MoCl₅ [molybdenum pentachloride], after SiMe₃(NMe₂) [(dimethylamino)trimethylsilane], on two surfaces. The first is bare Mo(110), and the second is each member in turn"], "method": "Plane-wave PAW DFT, on periodic slabs. Learned potentials quenched any glass and proposed the poses and paths, and r²SCAN+rVV10 refined the lowest, so it gives the structures, bond lengths and charges. The other functionals' energies are single points on those structures, with hybrids only where the slab has a gap. A lower pose or path may exist, and only a few sorts of first reaction were searched. On a layer those were up to three sorts at what is left of the surface, and one attack on the inhibitor.", "known_errors": "Such calculations failed our test of whether they predict a measured selectivity. A kinetic rule, which we fixed beforehand, turned their energies into a call of growth on one surface, on the other, or with no selectivity. It was right for 22 of 50 published cases (44%), where always saying “no selectivity” is right for 25. Of the 25 selective cases it got 6 and had 3 backwards, and it called 9 of the other 25 selective. Where all the functionals agreed it was right for 19 of 38. On 24 further cases it got 11, as does that same guess. This tests the slabs, the energies and that rule together, and says nothing of any one energy's accuracy. The simpler comparisons of rates that are given here weren't tested themselves, and neither they nor the methods' agreement should be read as a forecast of whether or where a film grows. Each surface is one small, ideal patch, which is taken to stay as it is. A rate is that of the most reactive site that was found, however scarce, so a face with few such sites can seem as reactive as one with many. Steps, grain boundaries, dirt, later reactions, the precursor's decomposition in the gas and the growth of nuclei are left out, so a ratio of first steps' rates isn't a film's selectivity. This method's transition states missed our check against measurements: r²SCAN+rVV10 put 18 of 19, mostly of small molecules on silicon and metals, lower against the gas than experiments do, and was off by 0.38 eV on average (76% of their mean size, or 3.7 decades in a rate at 250 °C), and rev-vdW-DF2 by 0.30 eV (59%). A second check judged r²SCAN+rVV10's mean errors by pass marks that we fixed beforehand. Its measurements are mostly of small molecules, and its desorptions mostly of weakly bound ones, near 200 K. The 55 free-energy barriers to desorption from metals were 22% off, mostly too high, which passes, but is no better than guessing one value for all (rev-vdW-DF2 was 30% off, mostly too low, and misses). Without Au and Ag r²SCAN+rVV10's error is 32%, which would miss. The 31 on bare oxides and graphite were 18% off, which passes (rev-vdW-DF2 was 29% off, and misses). The 20 prefactors of desorption were 1.5 decades off, mostly too high, which only just passes, but is no better than guessing one value for all. The 16 free-energy barriers to a first reaction on metals were 26% off, mostly too low, which misses (rev-vdW-DF2 was 26% off, mostly too low, and misses). The 14 free-energy barriers to a layer's decomposition on metals were 51% off, mostly too high, which misses, and is no better than guessing one value for all (rev-vdW-DF2 was 50% off, and misses). The worst was four times too high, in a perfect layer that left its fragments no free site, and 3 more layers gave no value. The 10 chances that a precursor reacts at a collision were 4.2 decades off, too high in 8, which misses, and is no better than guessing one value for all (rev-vdW-DF2 was 4.0 decades off, too high in 8, and misses). About half of those references are our estimates from the dose that saturates a face, whereas the calculation is for its best site. The 12 chances that H₂ or CH₄ reacts at a collision with a metal were 1.6 decades off, too high in 12, which passes (rev-vdW-DF2 was 1.0 decades off, too high in 10, and passes). The 43 full layers' densities were 27% off, which misses. On metals the outcome was right for 42 of 43 molecules that react on heating, and 18 of 27 that leave whole, which misses. Another 5 of its slowest cases hadn't ended. No rate was checked for a precursor of Mo, Ru or Hf, on a native oxide, or for any precursor on a layer. The Ta₂O₅ slab isn't in its lowest form. The values here count from the slab as it was prepared, unless they say otherwise.", "definitions": "Energies are electronic ones, in eV, with no zero-point term. A binding energy, a top and a reaction energy count from the surface and the molecule apart, and are negative where they lie lower. A reaction's top is its highest saddle, or what stands in for one, and its products may lie higher still. Its barrier is that top above the whole molecule's bound state, as it's given. No barrier was searched between that state and the gas or a path's start, so the desorption barrier is taken as the binding's size. A reaction's values are those of the site where its path was followed, and its product may lie lower at another. A table of the fastest reaction's rates takes each method's own fastest at each temperature. But on a layer each reaction's way in from the gas was followed too, and gives the top where it's the harder step. A layer's loss counts from the intact layer, with any co-reactant apart. It's that of one of the better-held molecules, so a weaker one may go sooner, and the last ones later. A method that has no value for it is given r²SCAN+rVV10's in the fates. Those and the uptakes are a freshly dosed layer's, before any co-reactant. A star marks what is bound to the surface, and ·H a molecule or ligand that has taken up a hydrogen.", "rates": {"about": "Rates are by transition-state theory, from each named method's energies on r²SCAN+rVV10's structures, with a value for each temperature. The spread is the range of the methods' logarithms. rev-vdW-DF2 and optB88-vdW are close kin, so their agreement shows little. Gases are ideal, with their translation, rigid rotation, symmetry number and spin. Calculated vibrations are r²SCAN+rVV10's harmonic ones, of the whole molecule and of the surface's light atoms that it engages. A small imaginary one counts as real, and any under 50 cm⁻¹ is raised to that. Vibrations from the clean face are r²SCAN+rVV10's harmonic ones for the same sort of state without the inhibitor, so they leave out any entropy that crowding takes. Estimated vibrations come from a rule of ours, which turns a gas's rigid motions into soft vibrations and is fitted to calculated ones, so their prefactors are only typical ones. On 919 calculated states, most of them outside that fit, it misses the free energy's thermal part by 12% on average (about 13-fold in a rate at 280 °C), and by far more with bulky ligands, so it's shifted to match a like calculated state where there is one. Every site is taken to cover 0.2 nm², to match the calculated one, to ignore its neighbours and to trap each molecule that strikes it while it's empty. Desorption follows from that by detailed balance. “At once” marks a constant over kT/h, about 10¹³ s⁻¹, where this theory fails and no spread is given. A reaction's rate is how fast an unreacted site is converted for good, if that were its only reaction. A product can fall back until its by-product leaves, or until a further step uses it up, which is assumed to take a second. Only the time that a site spends unreacted is counted, so a rate can exceed that step's. A reaction with no barrier, whose product lies below the bound molecule, is taken straight from the gas, with no wait as that molecule, so its rate is an upper limit. A layer's group that leaves as a molecule counts as lost only once it's in the gas. An H atom that splits off an arriving molecule on a metal is assumed not to return. The rate includes the wait for a molecule, so it can't exceed the collisions, and methods that all reach that limit may still differ on the barrier. Tunnelling, other conformers and a weakly bound molecule's free gliding are left out, so the spread isn't the whole error. These are single steps on an ideal face, and not rates of growth.", "celsius": [250, 400, 550], "pressures_Pa": {"precursor": 10, "inhibitor": 100, "co-reactant": 100}}, "surfaces": {"Mo(110)": {"is": "bare Mo(110)", "work_function_eV": {"r²SCAN+rVV10": 4.74}}, "Ta₂O₅": {"is": "amorphous Ta₂O₅ with 4.7 OH per nm²", "note": "This is one patch of 1.3 nm² of one glass, whose sites differ from each other and from other patches'.", "slab's_band_edges_from_the_vacuum_eV": {"r²SCAN+rVV10": {"highest_filled": -6.63, "lowest_empty": -2.87}, "HSE06-D3(BJ)": {"highest_filled": -7.41, "lowest_empty": -2.54}}}}, "precursor_on_the_clean_surfaces": {"Mo(110)": {"cell": "1.12 nm², 64 atoms before the gas, 3×3 k-points and 510 eV", "doubts": ["Some of these results are doubtful; see the notes after them."], "whole_molecule": {"held_by": "4 bonds between its Mo and the face's Mo and 8 bonds between its Cl and the face's Mo", "shortest_distances_Å": {"its Mo to the face's Mo": 2.58, "its Cl to the face's Mo": 2.41}, "its_most_stretched_bond": "Mo–Cl, by 16%", "bader_charge_of_the_bound_molecule_e": -1.8, "binding_energy_eV": {"r²SCAN+rVV10": -6.78, "rev-vdW-DF2": -6.31, "optB88-vdW": -6.23, "spread": "0.55 eV (8%)"}, "vibrations": "calculated"}, "fastest_reaction_by_r²SCAN+rVV10_at_400_C": {"equation": "MoCl₅ → MoCl₄* + Cl*", "doubts": ["Some of these results are doubtful; see the notes after them."], "sort": "scission of its Mo–Cl bond", "bader_charge_of_the_gas's_atoms_at_its_end_e": -2.19, "reaction_energy_eV": {"r²SCAN+rVV10": -7.56, "rev-vdW-DF2": -6.98, "optB88-vdW": -6.85, "spread": "0.71 eV (9%)"}, "vibrations": "calculated", "notes_on_the_results": {"doubts": ["No barrier was found on the path to its product, so its rate is an upper limit."]}}, "notes_on_the_results": {"doubts": ["The search for poses also met a reacted state (MoCl₅ → MoCl₃* + Cl* + Cl*) at about -7.7 eV in r²SCAN+rVV10, below the bound molecule and every product on the surface that is given. No path to it is given, so the molecule may be held more firmly than these values and rates suggest."]}}}, "inhibitor_on_the_clean_surfaces": {"Mo(110)": {"cell": "1.12 nm², 64 atoms before the gas, 3×3 k-points and 510 eV", "whole_molecule": {"held_by": "1 bond between its N and the face's Mo", "shortest_distances_Å": {"its N to the face's Mo": 2.45}, "its_most_stretched_bond": "Si–N, by 5%", "bader_charge_of_the_bound_molecule_e": -0.12, "binding_energy_eV": {"r²SCAN+rVV10": -1.33, "rev-vdW-DF2": -1.1, "optB88-vdW": -1.15, "spread": "0.23 eV (17%)"}, "vibrations": "calculated", "desorption": {"log10_prefactor_per_second_at_400_C": 18.3, "log10_rate_constant_per_second": {"r²SCAN+rVV10": [6.1, 8.9, 10.6], "rev-vdW-DF2": [8.4, 10.6, 12.0], "optB88-vdW": [7.9, 10.3, 11.7], "spread": [2.3, 1.4]}}}, "fastest_reaction_by_r²SCAN+rVV10_at_400_C": {"equation": "SiMe₃(NMe₂) → C₅H₁₄NSi* + H*, by C–H scission", "doubts": ["Some of these results are doubtful; see the notes after them."], "sort": "scission of one of its C–H bonds", "lengths_at_its_top_Å": {"C–H, parting": 1.43}, "bader_charge_of_the_gas's_atoms_at_its_end_e": -1.11, "reaction_energy_eV": {"r²SCAN+rVV10": -2.35, "rev-vdW-DF2": -2.03, "optB88-vdW": -1.97, "spread": "0.38 eV (16%)"}, "vibrations": "calculated", "log10_prefactor_per_second_at_400_C": 12.0, "notes_on_the_results": {"doubts": ["By r²SCAN+rVV10 at 400 °C its H could return within a second, so its rate holds only if that H is carried off.", "Its reaction energy is that of a lower form of the product, to which no way was calculated."]}}, "other_reactions": [{"equation": "SiMe₃(NMe₂) → SiC₄H₁₂N* + CH₃*", "doubts": ["Some of these results are doubtful; see the notes after them."], "r²SCAN+rVV10": {"reaction_energy_eV": -2.36}, "notes_on_the_results": {"doubts": ["At 400 °C its product mostly falls back.", "Its reaction energy is that of a lower form of the product, to which no way was calculated."]}}, {"equation": "SiMe₃(NMe₂) → SiMe₃* + NMe₂*", "doubts": ["Some of these results are doubtful; see the notes after them."], "r²SCAN+rVV10": {"reaction_energy_eV": -2.42}, "notes_on_the_results": {"doubts": ["No path was found.", "On its path the molecule comes near its periodic image, so the values include that contact."]}}]}, "Ta₂O₅": {"cell": "1.27 nm², 102 atoms before the gas, 1×1 k-points and 540 eV", "whole_molecule": {"held_by": "1 bond between its N and the face's Ta", "shortest_distances_Å": {"its N to the face's Ta": 2.6}, "its_most_stretched_bond": "Si–N, by 5%", "bader_charge_of_the_bound_molecule_e": 0.09, "binding_energy_eV": {"r²SCAN+rVV10": -1.34, "rev-vdW-DF2": -1.08, "optB88-vdW": -1.4, "HSE06-D3(BJ)": -1.44, "ωB97M-V": -1.49, "spread": "0.41 eV (31%)"}, "vibrations": "calculated", "desorption": {"log10_prefactor_per_second_at_400_C": 19.8, "log10_rate_constant_per_second": {"r²SCAN+rVV10": [8.5, 11.1, 12.6], "rev-vdW-DF2": [11.0, 13.0, "at once"], "optB88-vdW": [7.9, 10.6, 12.2], "HSE06-D3(BJ)": [7.6, 10.3, 12.0], "ωB97M-V": [7.1, 9.9, 11.7], "spread": [3.9, 3.1, null]}}}, "fastest_reaction_by_r²SCAN+rVV10_at_400_C": {"equation": "O–H* + SiMe₃(NMe₂) → O–SiMe₃* + HNMe₂", "doubts": ["Some of these results are doubtful; see the notes after them."], "sort": "exchange of its NMe₂ with the face's O–H", "lengths_at_its_top_Å": {"O–H, parting": 2.23, "H–N, forming": 1.02, "Si–O, forming": 1.85}, "desorption_barrier_of_the_by_product_eV": {"r²SCAN+rVV10": 0.49, "rev-vdW-DF2": 0.41, "HSE06-D3(BJ)": 0.51, "ωB97M-V": 0.51}, "vibrations": "calculated", "log10_prefactor_per_second_at_400_C": 12.7, "notes_on_the_results": {"doubts": ["Another proposed path, which might be lower, came to nothing in DFT."]}}, "other_reactions": [{"equation": "SiMe₃(NMe₂) → SiC₅H₁₅N(H)*, with what it took from the face in brackets", "r²SCAN+rVV10": {"reaction_energy_eV": -1.4}, "notes_on_the_results": {"doubts": ["No barrier was found.", "At 400 °C its product mostly falls back."]}}, {"equation": "SiMe₃(NMe₂) → SiMe₃* + NMe₂*", "r²SCAN+rVV10": {"reaction_energy_eV": -1.34}, "notes_on_the_results": {"doubts": ["At 400 °C its product mostly falls back."]}}]}}, "inhibitor_layers": {"Mo(110)": {"form": "a layer of SiC₅H₁₄N from SiMe₃(NMe₂), held by C–Mo and N–Mo bonds (SiMe₃(NMe₂) → SiC₅H₁₄N* + ½ H₂)", "molecules_in_the_cell": 3, "molecules_per_nm2": 2.0, "height_Å": 5.5, "bonds_to_the_face": {"C–Mo": {"for_each_molecule": 2.3, "mean_Å": 2.36}, "N–Mo": {"for_each_molecule": 1.0, "mean_Å": 2.44}}, "share_of_the_face_hidden_from_above": 0.82, "widest_opening_from_above_Å": 1.9, "widest_opening_with_one_missing_Å": 7.2, "energy_of_adding_the_first_eV": {"r²SCAN+rVV10": -1.64, "rev-vdW-DF2": -1.46, "optB88-vdW": -1.42, "spread": "0.22 eV (13%)"}, "loss_by_heat": {"equation": "C₅H₁₄NSi* → CH₂* + C₄H₁₂NSi*", "doubts": ["Only the scission of one of each molecule's Si–C bonds was searched. Its other bonds may part far sooner.", "Some of these results are doubtful; see the notes after them."], "reaction_energy_eV": {"r²SCAN+rVV10": -0.34, "rev-vdW-DF2": -0.27, "optB88-vdW": -0.13, "spread": "0.21 eV (62%)"}, "vibrations": "calculated and estimated", "log10_rate_of_crossing_its_top_per_molecule_per_second": {"r²SCAN+rVV10": [10.1, 10.6, 11.0], "rev-vdW-DF2": [10.3, 10.8, 11.1], "optB88-vdW": [9.4, 10.1, 10.5], "spread": [0.9, 0.7, 0.6]}, "notes_on_the_results": {"doubts": ["By r²SCAN+rVV10 at 400 °C its product mostly falls back, so its rate of crossing is an upper limit on its decomposing by this path.", "In C₅H₁₄NSi* → CH₂* + C₄H₁₂NSi* nothing was followed to the gas. Its products lie where the path ended, which may be far above their lowest places. So the molecule may decompose nearly as fast as it crosses that top."]}}, "loss_by_H₂": {"equation": "C₅H₁₄NSi* + H₂ → SiMe₃(NMe₂) + H*", "doubts": ["Some of these results are doubtful; see the notes after them."], "reaction_energy_with_the_by_product_in_the_gas_eV": {"r²SCAN+rVV10": 0.46, "rev-vdW-DF2": 0.46, "optB88-vdW": 0.58, "spread": "0.12 eV (26%)"}, "vibrations": "calculated", "notes_on_the_results": {"doubts": ["Its path passes through a minimum at -1.47 eV in r²SCAN+rVV10, and its rate includes the wait there, with another state's vibrations standing in for that minimum's.", "This is of H₂'s binding. The bound molecule has a bond far longer than in the gas (H–H, by 25%), so it's only loosely called whole.", "The layer is crowded, in that its weakest molecule gains 0.4 eV less than a lone one in r²SCAN+rVV10. Any one molecule's loss can relieve that, so a fast loss may only thin the layer."]}}}, "Ta₂O₅": {"form": "a layer of SiC₃H₉ from SiMe₃(NMe₂), held by Si–O bonds, in place of some of the face's H (SiMe₃(NMe₂) + H* → SiC₃H₉* + C₂H₇N)", "molecules_in_the_cell": 5, "molecules_per_nm2": 3.9, "height_Å": 3.3, "bonds_to_the_face": {"Si–O": {"for_each_molecule": 1.0, "mean_Å": 1.66}}, "share_of_the_face_hidden_from_above": 0.99, "widest_opening_from_above_Å": 0.5, "widest_opening_with_one_missing_Å": 2.6, "face's_protons_left_in_the_cell": {"O–H": 1}, "energy_of_adding_the_first_eV": {"r²SCAN+rVV10": -1.2, "rev-vdW-DF2": -1.1, "optB88-vdW": -1.23, "HSE06-D3(BJ)": -1.3, "ωB97M-V": -1.21, "spread": "0.20 eV (17%)"}, "loss_by_heat": {"equation": "C₃H₉OSi* + H* → C₃H₁₀OSi", "doubts": ["Some of these results are doubtful; see the notes after them."], "vibrations": "calculated", "log10_rate_per_molecule_per_second": {"r²SCAN+rVV10": [2.1, 4.5, 6.0], "rev-vdW-DF2": [3.3, 5.4, 6.8], "optB88-vdW": [2.8, 5.1, 6.5], "HSE06-D3(BJ)": [1.5, 4.0, 5.6], "ωB97M-V": [0.8, 3.5, 5.2], "spread": [1.9, 1.6]}, "notes_on_the_results": {"doubts": ["The step C₃H₉OSi* + H* → C₃H₁₀OSi uses up a cell's 1 remaining acidic H, so by itself it can take at most 1 of its 5 molecules, and only thins the layer.", "The layer is crowded, in that its weakest molecule gains 0.4 eV less than a lone one in r²SCAN+rVV10. Any one molecule's loss can relieve that, so a fast loss may only thin the layer."]}}, "loss_by_H₂": {"equation": "C₃H₉OSi* + H₂ → C₃H₁₀OSi + H*", "doubts": ["Some of these results are doubtful; see the notes after them."], "the_same_with_the_product_settled_to_a_lower_form_which_the_rates_do_not_use_eV": {"r²SCAN+rVV10": 1.68, "rev-vdW-DF2": 1.38, "optB88-vdW": 1.73, "HSE06-D3(BJ)": 1.55, "ωB97M-V": 1.84, "spread": "0.46 eV (27%)"}, "vibrations": "calculated", "notes_on_the_results": {"doubts": ["The layer is crowded, in that its weakest molecule gains 0.4 eV less than a lone one in r²SCAN+rVV10. Any one molecule's loss can relieve that, so a fast loss may only thin the layer."]}}}}, "precursor_on_a_full_layer": {"Ta₂O₅": {"note": "These take the layer as given, though r²SCAN+rVV10 doesn't show it to stay at 250 or 400 or 550 °C.", "cell": "1.27 nm², with 162 atoms in the slab and its layer, 1×1 k-points and a cutoff of 540 eV", "whole_molecule": {"held_by": "no bond or hydrogen bond, going by distances", "shortest_distances_Å": {"its Cl to an inhibitor's H": 2.81}, "height_of_its_Mo_above_the_undisturbed_layer's_highest_heavy_atom_Å": 1.4, "bader_charge_of_the_bound_molecule_e": -0.02, "binding_energy_eV": {"r²SCAN+rVV10": -0.52, "rev-vdW-DF2": -0.49, "optB88-vdW": -0.71, "HSE06-D3(BJ)": -0.66, "spread": "0.22 eV (42%)"}, "vibrations": "estimated", "desorption": {"log10_rate_constant_per_second": {"r²SCAN+rVV10": [12.9, "at once", "at once"], "rev-vdW-DF2": ["at once", "at once", "at once"], "optB88-vdW": [11.1, 12.3, 13.1], "HSE06-D3(BJ)": [11.6, 12.7, "at once"]}}}, "fastest_reaction_by_r²SCAN+rVV10_at_400_C": {"equation": "O–[C₃H₉Si]* + MoCl₅ → O–MoCl₄* + [C₃H₉Si]Cl, where the inhibitor's group is in square brackets", "doubts": ["Its way in between the inhibitors wasn't followed all the way from the gas, and may have a higher point.", "Some of these results are doubtful; see the notes after them."], "sort": "an attack across the Si–O bond that anchors the inhibitor", "lengths_at_its_top_Å": {"Si–O, parting": 1.98, "Si–Cl, forming": 2.4, "Mo–O, forming": 1.78}, "desorption_barrier_of_the_by_product_eV": "The products lie under 0.1 eV higher apart than where the path ended, which may be a strained state.", "vibrations": "estimated", "log10_prefactor_per_second_at_400_C": 12.4, "notes_on_the_results": {"doubts": ["Its saddle wasn't followed down to the reactants and the products.", "Other bonds changed too, or an inhibitor was pushed up, and the energies include that."]}}}}, "precursor_on_a_layer_with_one_molecule_missing": {"Mo(110)": {"note": "These take the layer as given, though r²SCAN+rVV10 doesn't show it to stay at 250 or 400 or 550 °C.", "cell": "1.54 nm², with 130 atoms in the slab and its layer, 2×2 k-points and a cutoff of 510 eV", "not_searched": ["No further reaction was searched, since in the learned potential the precursor reacts freely with the face itself."], "whole_molecule": {"held_by": "bonding of its Mo to the face's Mo and bonding of its Cl to the face's Mo", "shortest_distances_Å": {"its Cl to the face's Mo": 2.45, "its Mo to the face's Mo": 2.63}, "bader_charge_of_the_bound_molecule_e": -1.97, "binding_energy_eV": {"r²SCAN+rVV10": -7.35, "rev-vdW-DF2": -6.75, "optB88-vdW": -6.74, "spread": "0.61 eV (8%)"}, "vibrations": "estimated", "desorption": {"log10_prefactor_per_second_at_400_C": 18.1, "log10_rate_constant_per_second": {"r²SCAN+rVV10": [-51.4, -35.9, -26.1], "rev-vdW-DF2": [-45.7, -31.4, -22.4], "optB88-vdW": [-45.6, -31.4, -22.4], "spread": [5.8, 4.5, 3.7]}}}, "fastest_reaction_by_r²SCAN+rVV10_at_400_C": {"equation": "MoCl₅ → MoCl₄* + Cl*", "doubts": ["Some of these results are doubtful; see the notes after them."], "sort": "scission of its Mo–Cl bond", "reaction_energy_eV": {"r²SCAN+rVV10": -7.4, "rev-vdW-DF2": -6.86, "optB88-vdW": -6.82, "spread": "0.58 eV (8%)"}, "vibrations": "from the clean face and estimated", "notes_on_the_results": {"doubts": ["No barrier was found on the path to its product, so its rate is an upper limit.", "That nothing hinders its way from the gas is the learned potential's finding alone."]}}, "other_reactions": [{"equation": "MoCl₅ → its products* (Mo–Cl parted)", "doubts": ["Some of these results are doubtful; see the notes after them."], "r²SCAN+rVV10": {"reaction_energy_eV": -7.59}, "notes_on_the_results": {"doubts": ["No barrier was found.", "That nothing hinders its way from the gas is the learned potential's finding alone."]}}]}, "Ta₂O₅": {"note": "These take the layer as given, though r²SCAN+rVV10 doesn't show it to stay at 250 or 400 or 550 °C.", "cell": "1.27 nm², with 150 atoms in the slab and its layer, 1×1 k-points and a cutoff of 540 eV", "whole_molecule": {"held_by": "no bond or hydrogen bond, going by distances", "shortest_distances_Å": {"its Cl to an inhibitor's H": 2.69}, "height_of_its_Mo_above_the_undisturbed_layer's_highest_heavy_atom_Å": 1.3, "bader_charge_of_the_bound_molecule_e": -0.02, "binding_energy_eV": {"r²SCAN+rVV10": -0.52, "rev-vdW-DF2": -0.45, "optB88-vdW": -0.68, "HSE06-D3(BJ)": -0.68, "spread": "0.23 eV (44%)"}, "vibrations": "estimated", "desorption": {"log10_rate_constant_per_second": {"r²SCAN+rVV10": [12.9, "at once", "at once"], "rev-vdW-DF2": ["at once", "at once", "at once"], "optB88-vdW": [11.4, 12.5, "at once"], "HSE06-D3(BJ)": [11.4, 12.6, "at once"]}}}, "fastest_reaction_by_r²SCAN+rVV10_at_400_C": {"equation": "MoCl₅ → MoCl₄* + Cl*", "doubts": ["Some of these results are doubtful; see the notes after them."], "sort": "scission of its Mo–Cl bond", "lengths_at_its_top_Å": {"Mo–Cl, parting": 2.41, "Mo–O, forming": 2.04, "Cl–Ta, forming": 2.9}, "reaction_energy_eV": {"r²SCAN+rVV10": -1.15, "rev-vdW-DF2": -1.01, "optB88-vdW": -1.23, "HSE06-D3(BJ)": -1.34, "spread": "0.33 eV (29%)"}, "vibrations": "from the clean face and estimated", "log10_prefactor_per_second_at_400_C": 12.4, "notes_on_the_results": {"doubts": ["By r²SCAN+rVV10 at 400 °C its product mostly falls back, so its rate rests on the assumed further step, and would be higher if that is quicker.", "Its saddle wasn't followed down to the reactants and the products.", "Its product is a neutral MoHOCl₄ with no bond to the face or the layer, which could desorb. That wasn't calculated, so its rate isn't that of anything's staying, and leaves out any escape before that product falls back.", "Its saddle is so flat that the precursor's and the reacting atoms' vibrations show no unstable mode, so it may be only a shoulder."]}}, "other_reactions": [{"equation": "O–[C₃H₉Si]* + MoCl₅ → O–MoCl₄* + [C₃H₉Si]Cl, where the inhibitor's group is in square brackets", "doubts": ["Some of these results are doubtful; see the notes after them."], "notes_on_the_results": {"doubts": ["Other bonds changed too, or an inhibitor was pushed up, and the energies include that."]}}]}}, "comparison": {"about": "These are calculated steps on ideal slabs, and no forecast of whether or where a film grows, even where the methods agree. A rule that we built on such steps called 22 of 50 published cases of selective deposition rightly (44%), where always saying “no selectivity” gets 25. What follows comes from the same states as the rates above. The precursor's uptake is how often an empty site gains it for at least a second. Where the bound molecule stays that long, every collision is assumed to count, less any that a calculated saddle before that state turns back. Otherwise it's the collisions times the chance of its likeliest reaction that leaves its central atom there. It has a range where a product can fall back or carry that atom off, or where the whole molecule, if it ignored its neighbours, would fill most sites but leaves within a second, as the further step that uses that state up takes a second or no time. Where r²SCAN+rVV10 has a by-product leave within that second, its calculated exit is the further step, and gives no range. By our own criterion the inhibitor stays where a lone molecule takes the layer's form within 100 s at 100 Pa, and then can't return to the gas within a second. A form that loses an H to a metal, or an acidic one to a bare metallic nitride's N or a metal's adsorbed O (whose hop to the metal is assumed), stays instead unless it's over 0.2 eV uphill in free energy, with that H adsorbed or gone as H₂ at 0.1 Pa, and always where we lack the H's energy. The layer is then taken to be complete, unless heat removes one of its molecules, or takes one over the top of a scission on a metal (other than a β hydrogen's), within a second, which may only thin it, and the precursor then has no rate. Nor has it where a form that wouldn't last crosses such a top, or loses one of two fragments other than H, sooner than it returns to the gas. Otherwise, where no form stays the surface is taken to be clean, though a few molecules may still break there, and where only another form does, whose layer wasn't calculated, the precursor has no rate. A layer is full by our own cut-off on what a further molecule gains, and a missing molecule's site is as it was before the inhibitor came. Further bonds, cross-links and reactions of a molecule's leftover ligands are left out, and only a few sorts of loss were searched. A form that has given off a by-product is assumed not to return, though on a hydroxylated oxide it might, by taking a neighbouring OH's proton.", "the_inhibitor's_fate": {"Mo(110)": {"note": "These leave out a possible way of decomposing, which wasn't searched.", "r²SCAN+rVV10": ["thins or decomposes", "thins or decomposes", "thins or decomposes"], "rev-vdW-DF2": ["thins or decomposes", "thins or decomposes", "thins or decomposes"], "optB88-vdW": ["thins or decomposes", "thins or decomposes", "thins or decomposes"]}, "Ta₂O₅": {"r²SCAN+rVV10": ["is thinned by heat", "is thinned by heat", "is thinned by heat"], "rev-vdW-DF2": ["is thinned by heat", "is thinned by heat", "is thinned by heat"], "optB88-vdW": ["is thinned by heat", "is thinned by heat", "is thinned by heat"], "HSE06-D3(BJ)": ["is thinned by heat", "is thinned by heat", "is thinned by heat"], "ωB97M-V": ["is thinned by heat", "is thinned by heat", "is thinned by heat"]}}, "log10_of_the_precursor's_uptake_on_Mo(110)_over_that_on_Ta₂O₅": {"without the inhibitor": {"r²SCAN+rVV10": [0.0, 0.0, 0.0], "rev-vdW-DF2": [0.0, 0.0, 0.0], "optB88-vdW": [0.0, 0.0, 0.0], "spread": [0.0, 0.0, 0.0]}}, "at_400_C": {"without the inhibitor": "By r²SCAN+rVV10, on Mo(110) the precursor binds by 6.8 eV and stays, and is assumed to be taken up at every collision, which is an upper limit, as any barrier on its way in is left out. On Ta₂O₅ the precursor binds by 2.5 eV and stays, and is assumed to be taken up at every collision, which is an upper limit, as any barrier on its way in is left out. Its calculated uptake is within tenfold on the two by all 3 methods. It's over 1 s⁻¹ on both by all 3 methods."}}}